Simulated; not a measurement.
{"formula": "Rb2NiPt2S4", "space_group": "Fmmm", "property": "orbital make-up of the electronic states", "method": {"name": "r²SCAN+rVV10, with Löwdin's projections of the states", "program": "our DFT code", "known_error": "In our tests on 61 crystals, our DFT code and VASP agreed within 0.05 eV on a centre and 1 point on a share nine times in ten, but another choice of orbitals often changes a share by 10 to 60% of itself, and typically moves a centre by 0.1 eV, or by 0.3 for an early metal's d and 0.7 for a metal's p."}, "notes": ["Our DFT code projects the states on free atoms' orbitals, made orthogonal by Löwdin's method, and our own script averages over energy, so counts and shares are approximate.", "A shell's centre is the mean energy of the middle 80% of its filled states, over all its element's atoms, and its marks are the means around their 10% and 90% points. Its count includes its share of the bonds, so a formally empty shell has one too.", "Energies are from the valence-band top, and states are counted down to −12 eV, or −17 for Rb 4p and S 3p. A shell may have gaps between its marks, so its centre is a mean and needn't be a level. Weight in a distant band can pull a mark far out, and the centre too.", "The shares of the highest filled and the lowest empty state are means over any states that are degenerate with them. Those within 0.3 eV can differ, since a flatter band nearby can outweigh that state.", "The rest of the states lies in shells that aren't named, such as most elements' outer s, or in no orbital, as between the atoms. Most metals' empty p shells aren't projected on, so their neighbours' counts and shares take in part of that weight.", "These states are calculated without spin–orbit coupling, which would split Pt 5d and Rb 4p."], "caution": "The crystal's structure or ground state is in some doubt; see the notes after the results.", "structure": {"cell": {"a": 6.434, "b": 10.072, "c": 13.169}, "sites": [["Rb", "8i", 0, 0, 0.3435], ["Ni", "4a", 0, 0, 0], ["Pt", "8e", 0.25, 0.25, 0], ["S", "16m", 0, 0.1638, 0.1121]], "relaxed_in": "r²SCAN+rVV10", "starting_structure": "a calculated one from the Open Quantum Materials Database"}, "values": {"filled_shells": {"Rb 4p": {"electrons_per_atom": 6.0, "centre_eV": -11.56, "lower_mark_eV": -11.7, "upper_mark_eV": -11.4}, "Ni 3d": {"electrons_per_atom": 8.7, "centre_eV": -1.55, "lower_mark_eV": -4.1, "upper_mark_eV": -0.4}, "Pt 5d": {"electrons_per_atom": 8.7, "centre_eV": -3.1, "lower_mark_eV": -5.9, "upper_mark_eV": -1.0}, "S 3p": {"electrons_per_atom": 4.7, "centre_eV": -3.93, "lower_mark_eV": -6.3, "upper_mark_eV": -1.1}}, "shares_within_0.3_eV_of_the_valence_band_top_percent": {"Ni 3d": 36, "Pt 5d": 32, "S 3p": 27, "the rest": 5}, "shares_within_0.3_eV_of_the_conduction_band_bottom_percent": {"S 3p": 45, "Ni 3d": 40, "Pt 5d": 6, "the rest": 9}, "shares_of_the_highest_filled_state_percent": {"S 3p": 55, "Pt 5d": 44, "the rest": 1}, "shares_of_the_lowest_empty_state_percent": {"Ni 3d": 51, "S 3p": 42, "the rest": 7}}, "ground_state": {"method": "r²SCAN+rVV10", "program": "our DFT code", "energy_above_hull_meV_per_atom": 4, "magnetic_order": "none"}, "notes_on_the_results": {"notes": ["The highest energy at which Rb 4p holds most of the states is −11.34 eV, and the next band begins 4.30 eV above that.", "The remaining notes are on the crystal's structure and ground state.", "At its size, the gap in r²SCAN+rVV10 is typically 20 to 40% too narrow, by our tests, and can be under half the real one."]}, "run_times": {"this_property": ["Our DFT code, r²SCAN+rVV10 single point with density of states (9 atoms, 6×6×6 k-mesh, 11×11×11 k-mesh for the density of states): 42 s on 16 vCPUs (Intel Xeon)."]}}